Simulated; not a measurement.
{"formula": "TlAs4O6I", "space_group": "P6/mmm", "property": "band gap", "method": {"name": "HSE06, without phonons or spin–orbit coupling, but for the values that name the coupling", "program": "dft", "known_error": "In our tests on 150 semiconductors to which it gave 1 to 4 eV, HSE06 missed the measured gap by 0.3 eV on average, and was up to about 1 eV too narrow in ionic ones."}, "notes": ["The change that spin–orbit coupling makes to the gap is from HSE06 made self-consistent with it.", "In our tests on five halides of Tl or Pb, HSE06's gap with the coupling was 0.4 to 1.0 eV narrower than the measured one."], "values": {"band_gap_eV": 3.67, "gap_type": "indirect", "valence_top_at": "L", "conduction_bottom_at": "A", "least_direct_gap_eV": 4.25, "least_direct_gap_at": "Γ", "band_gap_with_spin_orbit_eV": 3.56, "least_direct_gap_with_spin_orbit_eV": 4.15}, "structure": {"cell": {"a": 5.292, "c": 9.117}, "sites": [["Tl", "1a", 0, 0, 0], ["As", "4h", "1/3", "2/3", 0.2873], ["O", "6i", 0.5, 0, 0.1808], ["I", "1b", 0, 0, 0.5]], "relaxed_in": "r²SCAN+rVV10", "starting_structure": "a calculated one, made by putting other elements into a structure from the Materials Project or the Crystallography Open Database and relaxing it with the learned potential PET-OMat"}, "ground_state": {"method": "r²SCAN+rVV10", "program": "dft", "energy_above_hull_meV_per_atom": 0, "band_gap_eV": 3.04, "band_gap_with_spin_orbit_eV": 2.93, "magnetic_order": "none"}, "run_times": {"this_property": ["HSE06 single point with band energies (12 atoms, 32 k-points, bands at 2 k-points): 17 s on 16 vCPUs (Intel Xeon).", "HSE06 single point (12 atoms, 32 k-points): 14 s on 16 vCPUs (Intel Xeon).", "HSE06+SOC single point (12 atoms, 32 k-points): 57 s on 16 vCPUs (Intel Xeon).", "Together these used 23 vCPU-minutes."]}}